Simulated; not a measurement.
{"formula": "Rh6IrAl", "space_group": "P4/mmm", "property": "plasma frequency and Fermi velocity", "method": {"name": "r²SCAN", "program": "The DFT code and BoltzTraP2 26.3.1", "known_error": "In our tests on 28 metals, its plasma frequencies missed the measured ones by 13% in the median and were mostly too high, most of all in the magnets Fe and FeSn, at 1.7 and 2.6 times the measured."}, "notes": ["BoltzTraP2 interpolated the bands from 450 irreducible k-points. The sums over the Fermi surface are at 300 K, without spin–orbit coupling. The plasma frequency is Drude's, unscreened. All electrons are taken to have one mean free path λ, which isn't calculated. Correlations that make electrons heavier are left out."], "values": {"plasma_frequency_eV": 5.1, "rms_fermi_velocity_1e5_m_per_s": 4.21, "resistivity_times_mean_free_path_1e-16_ohm_m2": 8.88, "lowest_plasma_frequency_eV": 3.66, "highest_plasma_frequency_eV": 5.69, "resistivity_times_mean_free_path_along_best_axis_1e-16_ohm_m2": 7.47, "resistivity_times_mean_free_path_along_worst_axis_1e-16_ohm_m2": 14.3}, "structure": {"cell": {"a": 3.797, "c": 7.633}, "sites": [["Rh", "1a", 0, 0, 0], ["Rh", "1b", 0, 0, 0.5], ["Rh", "4i", 0, 0.5, 0.2473], ["Ir", "1c", 0.5, 0.5, 0], ["Al", "1d", 0.5, 0.5, 0.5]], "relaxed_in": "r²SCAN", "starting_structure": "a calculated one from the Alexandria database"}, "ground_state": {"method": "r²SCAN", "program": "dft", "energy_above_hull_meV_per_atom": 30, "magnetic_order": "none"}, "notes_on_the_results": {"notes": ["The plasma frequency is 5.69 eV in the ab plane and 3.66 along c, with a root mean square of 5.10. On their own k-mesh, these sums have 0.77 states per eV and atom at the Fermi level.", "The resistivity times λ is 7.47 × 10⁻¹⁶ Ω m² in the ab plane and 14.3 along c, with a harmonic mean of 8.88."]}, "run_times": {"this_property": ["r²SCAN single point with band energies, 2 runs (8 atoms, 384 k-points): 12 s (bands at 75 k-points) and 17 s (bands at 175 k-points) on 4 vCPUs (AMD EPYC).", "r²SCAN single point with band energies, 3 runs (8 atoms, 384 k-points): from 9 s (bands at 320 k-points) to 10 s (bands at 450 k-points) on 16 vCPUs (AMD EPYC), summing to 28 s.", "BoltzTraP2, band interpolation and Boltzmann transport, 3 runs (8 atoms, 10 bands): from 5 s (75 irreducible k-points) to 7 s (450 irreducible k-points) on 4 vCPUs (AMD EPYC), summing to 17 s.", "Together these used 11 vCPU-minutes."]}}